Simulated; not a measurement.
{"formula": "Ti3Zn3C", "space_group": "Fd-3m", "property": "Bader charges", "method": {"name": "r²SCAN, with Bader's analysis of the density", "program": "our DFT code", "known_error": "In our tests on over 100 crystals, our DFT code's and VASP's mean charges of an element differed by 0.01 e in the median, and by about 0.3 e at most, in perchlorates, where our DFT code's match a calculation with all the electrons."}, "notes": ["Sites are numbered by element in the order of the structure's list, and are given only where an element's atoms differ by 0.05 e or more.", "A Bader charge is not an oxidation state: in a salt it's usually smaller, and in an alloy it also counts how the atoms share the space.", "Our own script averages the atoms' charges, and gives any maximum of the density on a bond between two like atoms of a non-metal or metalloid to those atoms.", "Electrons between the atoms, as in an electride, count as an atom's unless the density has a maximum there."], "caution": "The crystal's structure or ground state is in some doubt; see the notes after the results.", "values": {"mean_charges_e": {"Ti": 1.38, "Zn": -0.65, "C": -2.21}, "charges_of_unlike_sites_e": {"Zn1": -0.56, "Zn2": -0.69}, "mean_basin_volumes_Å3": {"Ti": 10.7, "Zn": 16.3, "C": 14.1}}, "structure": {"origin_choice": 2, "cell": {"a": 11.499}, "sites": [["Ti", "48f", 0.4417, 0.125, 0.125], ["Zn", "16c", 0, 0, 0], ["Zn", "32e", 0.2088, 0.2088, 0.2088], ["C", "16d", 0.5, 0.5, 0.5]], "relaxed_in": "r²SCAN", "starting_structure": "a calculated one from the Materials Project"}, "ground_state": {"method": "r²SCAN", "program": "our DFT code", "energy_above_hull_meV_per_atom": 0, "magnetic_order": "ferromagnetic"}, "notes_on_the_results": {"notes": ["The remaining notes are on the crystal's structure and ground state.", "DFT often gives a metal weak moments that the real one lacks, so this one's may not be real."]}, "run_times": {"this_property": ["Our DFT code, r²SCAN single point with Bader charges (28 atoms, 6×6×6 k-mesh, spin-polarised): 61 s on 16 vCPUs (Intel Xeon)."]}}